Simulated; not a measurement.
{"formula": "Ca2AgGa7", "space_group": "P4mm", "property": "relaxed structure and formation energy", "method": {"name": "r²SCAN", "program": "dft", "known_error": "On alloys and other crystals with few anions or none in our tests, it missed measured formation enthalpies by 0.05 eV per atom and volumes by 1.5% on average. Its competing phases and elements may have used any of our builds. Put on one zero, their energies agreed within 0.13 meV per atom in nine of ten, but about one magnetic run in fifty ended in another state."}, "notes": ["A learned potential took the relaxation's first steps, and DFT finished it. No distortion of lower symmetry was looked for, except any that an order of spins or orbitals brings, so the crystal may be unstable against one.", "The hull is built from a list of measured and predicted phases of these elements, in the same method. Most of those were relaxed by a learned potential and then loosely by DFT, which in a few left the potential's cell as it was.", "In our tests the cohesive energies of 22 transition metals missed by 0.4 eV per atom on average, and a compound carries its elements' errors in proportion.", "The states at the Fermi level are averaged over about 0.1 eV.", "A label such as Ca1 counts that element's sites, in the structure's order.", "The formation energy is relative to fcc Ca, fcc Ag and α-Ga."], "caution": "Some of these results are doubtful; see the notes after them.", "values": {"formation_energy_eV_per_atom": -0.411, "energy_above_hull_meV_per_atom": 3, "cohesive_energy_eV_per_atom": 3.1, "band_gap_eV": 0.0, "states_at_fermi_level_per_eV_per_atom": 0.22, "unenhanced_sommerfeld_coefficient_mJ_per_K2_per_mol_of_atoms": 0.51, "density_g_per_cm3": 5.67, "volume_Å3_per_atom": 19.82, "magnetic_order": "none", "dimensions_of_bonding": 3, "is_polar": true, "nearest_neighbours_Å": {"Ga–Ga": 2.47, "Ag–Ga": 2.54, "Ca–Ga": 3.2, "Ca–Ag": 3.22}, "neighbours": {"Ca1": "16 Ga at 3.20 to 3.50 Å", "Ca2": "4 Ag at 3.22 Å and 12 Ga (4 at 3.23, 4 at 3.53 and 4 at 3.57 Å)", "Ag": "5 Ga (1 at 2.54 and 4 at 2.65 Å) and 4 Ca at 3.22 Å", "Ga1": "1 Ag at 2.54 Å, 4 Ga at 2.62 Å and 4 Ca at 3.23 Å", "Ga2 and Ga3": "5 Ga at 2.47 to 2.60 Å and 4 Ca at 3.20 to 3.22 Å", "Ga4": "6 Ga (2 at 2.60 and 4 at 2.96 Å), 2 Ag at 2.65 Å and 4 Ca (2 at 3.45 and 2 at 3.57 Å) [distorted cuboctahedron]", "Ga5": "8 Ga (2 at 2.60, 2 at 2.62 and 4 at 2.96 Å) and 4 Ca (2 at 3.50 and 2 at 3.53 Å) [distorted cuboctahedron]"}, "lowest_mixture_of_other_formulas": [{"formula": "CaGa4", "space_group": "I4/mmm", "share_of_atoms": 0.625, "formation_energy_eV_per_atom": -0.422, "structure_is_from": "the Materials Project"}, {"formula": "Ca3Ag3Ga8", "space_group": "Immm", "share_of_atoms": 0.35, "formation_energy_eV_per_atom": -0.429, "structure_is_from": "OQMD"}, {"formula": "Ag", "share_of_atoms": 0.025}], "energy_above_that_mixture_meV_per_atom": 3}, "structure": {"cell": {"a": 4.193, "c": 11.271}, "sites": [["Ca", "1a", 0, 0, 0], ["Ca", "1b", 0.5, 0.5, 0.4992], ["Ag", "1a", 0, 0, 0.3866], ["Ga", "1a", 0, 0, 0.6119], ["Ga", "1b", 0.5, 0.5, 0.1067], ["Ga", "1b", 0.5, 0.5, 0.8877], ["Ga", "2c", 0.5, 0, 0.2431], ["Ga", "2c", 0.5, 0, 0.7512]], "relaxed_in": "r²SCAN", "before_relaxation": {"source": "a guess, made by putting other elements into another crystal's structure, and relaxing or resizing it with learned potentials", "space_group": "P4mm", "cell": {"a": 4.236, "c": 11.075}, "sites": [["Ca", "1a", 0, 0, 0], ["Ca", "1b", 0.5, 0.5, 0.4948], ["Ag", "1a", 0, 0, 0.3833], ["Ga", "1a", 0, 0, 0.6119], ["Ga", "1b", 0.5, 0.5, 0.1068], ["Ga", "1b", 0.5, 0.5, 0.8855], ["Ga", "2c", 0.5, 0, 0.2419], ["Ga", "2c", 0.5, 0, 0.7498]]}}, "notes_on_the_results": {"notes": ["Another structure of this formula, one from the Materials Project in space group P-4m2, lies 4 meV per atom below the crystal, which counts as a tie, and has nearly the same volume.", "The relaxed crystal is itself among the listed phases, one built by analogy with a form of Ca₂AuGa₇.", "No moments survive from a start with parallel spins."]}, "run_times": {"relaxation_and_ground_state": ["The learned potential PET-MAD, first guess at the structure, which DFT may not use (10 atoms): 16 s on 4 vCPUs (AMD EPYC).", "r²SCAN single point, 4 runs (10 atoms): from 12 s (50 k-points, spin-polarised) to 23 s (432 k-points) on 4 vCPUs (AMD EPYC), summing to 67 s.", "r²SCAN relaxation (10 atoms, 196 k-points, 6 steps): 12 s on 16 vCPUs (AMD EPYC).", "r²SCAN single point with band energies (10 atoms, 256 k-points, bands at 121 k-points): 12 s on 16 vCPUs (AMD EPYC).", "Together these used 12 vCPU-minutes."]}}